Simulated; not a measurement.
{"property": "adsorption energy", "adsorbate": "C2H6", "adsorbate_name": "ethane", "adsorbate_formula": "C2H6", "surface": "bare anatase TiO₂(101)", "series": ["Adsorption of ethyl compounds, EtX, on bare anatase TiO₂(101), changing the head group X", "Adsorption of the C2 hydrocarbons on bare anatase TiO₂(101), changing the order of the C–C bond", "Adsorption of C2H6 on bare oxides, changing the oxide"], "definition": "The energy of the slab with one adsorbate, less those of the relaxed clean slab and the free adsorbate, so that a negative one means binding. It has no zero-point, thermal or spin–orbit term.", "method": "Plane-wave PAW DFT, with a dipole correction and Gaussian smearing of 0.01 eV, extrapolated to none. r²SCAN+rVV10 relaxed the slabs at a cutoff of 570 eV with the Γ point. rev-vdW-DF2, RPBE-D3, HSE06-D3 and ωB97M-V are self-consistent single points on those structures, at 510 eV (570 for ωB97M-V). D3 is the dftd3 library's, with zero damping for RPBE and Becke–Johnson damping for HSE06. The free adsorbate is in a box, at Γ. The DFT code's cutoffs are the middle of a smooth edge, and its single points have its search for lower electronic states. The slab's runs have no spin, and that with the adsorbate was tested for a magnetic state.", "slab": "The slab was cut from the bulk crystal, with 4 corrugated layers, of which the lowest is held. Its back is bare and relaxed. Its cell has 96 O and 48 Ti, and one adsorbate on one side, which is 0.86 per nm².", "search": "The learned potential PET-MAD with D3 proposed poses from 80 starts and 48 further moves. DFT took a few steps in 10 trials, and went on to relax 4. The search was for the whole molecule, and didn't look for its reactions, whose products may lie much lower. Starts were put in contact, so a barrier may lie between the gas and a structure here.", "known_errors": "Against 25 measured energies of small molecules on bare MgO, TiO₂ and ZnO, r²SCAN+rVV10 passed our check. It missed them by 0.12 eV on average (20% of their mean), always binding too strongly, and changes between like cases by 0.08 eV (23%). The other methods' errors in the energies were 9% in rev-vdW-DF2, 17% in RPBE-D3, 24% in HSE06-D3 and 19% in ωB97M-V. In 76 adsorptions of molecules on silicon and, less often, its oxide and nitride, mostly weak ones, the mean differences from our values corrected to CCSD(T) were 8% (0.05 eV) for r²SCAN+rVV10, 10% for rev-vdW-DF2, 12% for ωB97M-V, 15% for RPBE-D3 and 17% for HSE06-D3. In 70 random cases, two searches that were at least as thorough as this one differed by over 0.05 eV in five (by up to 1.2 eV, or about 50%), and in a sixth only one of them found a minimum with the molecule whole. So a lower structure is missed in a few per cent or more. In 25 cases, 1.3 to 2 times the area moved the energy by 0.02 eV on average (1%), and 0.19 at most. In 27 cases on nine crystalline faces, a slab half as thick again moved it by 0.01 eV on average (1%) and 0.08 at most, but on rutile TiO₂(110) the thickness moved it by up to 0.3 eV (12%).", "adsorption_energy_eV": {"r²SCAN+rVV10": -0.35, "rev-vdW-DF2": -0.26, "RPBE-D3": -0.35, "HSE06-D3": -0.38, "ωB97M-V": -0.36}, "agreement": "The 5 functionals agree on the sign. They span 0.12 eV, or 34% of r²SCAN+rVV10's value.", "in_r²SCAN+rVV10": {"geometry": {"about": "A bond here is a distance within 0.4 Å of the sum of two covalent radii, or 0.3 Å with H, and a partial one within about 0.7 Å.", "binding": "Its H is near enough to the surface's Ti for a long or partial bond.", "bonds_to_the_surface": {"adsorbate H (which had bonds to 1 C) to surface Ti (which had bonds to 5 O)": {"ang": [2.51], "bond_index_ICOBI": [0.02]}}, "height_of_its_lowest_C_over_the_outermost_O_ang": 2.04, "its_most_changed_bonds_free_and_adsorbed_ang": {"C–H": [[1.091, 1.098], [1.091, 1.093], [1.091, 1.092], [1.091, 1.091]], "C–C": [[1.522, 1.521]]}, "largest_move_in_the_slab_but_for_H_ang": {"Ti": 0.04}, "shortest_distance_to_its_periodic_images_ang": 8.61}, "parts_of_the_energy_eV": {"straining_the_slab": 0.02, "straining_the_adsorbate": 0.02, "joining_the_two_in_those_shapes": -0.39}, "rVV10's_term_within_the_whole_eV": -0.18, "bader_charges_e": {"net_on_the_adsorbate's_atoms": 0.01, "at_its_closest_bonds_before_and_after": {"adsorbate H (which had bonds to 1 C)": [-0.02, -0.04], "surface Ti (which had bonds to 5 O)": [2.29, 2.3]}}, "dipole_of_the_free_adsorbate_debye": 0.0, "shift_of_the_vacuum_level_on_adsorption_eV": -0.21, "structure": {"about": "In Å, from the slab's nearest atom, with z along the outward normal.", "cell_ang": [[11.325, 0.0, 0.0], [0.0, 10.247, 0.0], [0.0, 0.0, 34.0]], "adsorbate": ["C -0.08 -0.97 2.87", "C -1.40 -0.48 3.43", "H -0.22 -1.56 1.95", "H 0.43 -1.67 3.55", "H 0.62 -0.15 2.69", "H -2.11 -1.30 3.53", "H -1.85 0.28 2.79", "H -1.27 -0.04 4.42"], "nearest_atoms_of_the_slab": ["Ti 0.00 0.00 0.00", "O 0.00 -1.95 -0.60", "O -0.01 1.62 0.85", "O -1.90 -0.50 0.16", "O -1.88 -3.51 0.83", "O 1.89 -0.50 0.17", "O -3.77 1.60 0.84", "O 1.88 -3.51 0.83", "Ti -1.89 -2.34 -0.60", "Ti 1.88 -2.34 -0.59", "Ti -3.78 0.00 -0.04"]}}, "orbital_levels_from_the_vacuum_eV": {"about": "A thin slab's edges differ from a thick crystal's, and may be those of either face. An empty level within 1.2 eV of the vacuum is left out.", "r²SCAN+rVV10": {"clean_slab_over_the_whole_zone": {"highest_filled": -7.73, "lowest_empty": -4.96}, "free_adsorbate": {"highest_filled": -8.42}, "clean_slab_on_the_mesh": {"highest_filled": -7.85, "lowest_empty": -4.96}, "with_the_adsorbate_on_the_mesh": {"highest_filled": -7.65, "lowest_empty": -4.76, "shares_of_those_on_the_adsorbate": [0.0, 0.0]}}, "HSE06": {"clean_slab_over_the_whole_zone": {"highest_filled": -8.46, "lowest_empty": -4.55}, "free_adsorbate": {"highest_filled": -9.18}, "clean_slab_on_the_mesh": {"highest_filled": -8.58, "lowest_empty": -4.55}, "with_the_adsorbate_on_the_mesh": {"highest_filled": -8.38, "lowest_empty": -4.35, "shares_of_those_on_the_adsorbate": [0.0, 0.0]}}}, "runs_below": "They are those on the slab with its adsorbate, and any that ran out of memory. The references' had like inputs, and are left out with their warnings. The first steps were stopped after six on purpose, which the DFT code can call a failure.", "run_times": ["search for poses with the learned potential PET-MAD-S 1.6.0 and D3 (152 atoms): 2,756 s on 16 vCPUs (AMD EPYC).", "r²SCAN+rVV10 first steps from several poses in the DFT code, 3 runs (152 atoms): 286 to 706 s each on 8 vCPUs (AMD EPYC).", "r²SCAN+rVV10 relaxation, 4 runs (152 atoms): 55 to 234 s each on 8 vCPUs (AMD EPYC).", "r²SCAN+rVV10 single point (152 atoms): 404 s on 8 vCPUs (AMD EPYC).", "run in the DFT code that needed more memory: 256 s on 8 vCPUs (AMD EPYC).", "r²SCAN+rVV10 single point (152 atoms): 208 s on 16 vCPUs (AMD EPYC).", "rev-vdW-DF2 and RPBE single points (152 atoms): 61 s on 8 vCPUs (AMD EPYC).", "HSE06 single point (152 atoms): 20 s on one H200.", "ωB97M-V single point (152 atoms): 36 s on one H200."]}